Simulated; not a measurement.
{"formula": "La2MgGeO6", "space_group": "R-3", "property": "Seebeck coefficient against doping and temperature", "of": {"carriers": "electrons"}, "method": {"name": "Boltzmann equation at a constant relaxation time, on HSE06's bands with spin–orbit coupling", "program": "The DFT code and BoltzTraP2 26.3.1", "known_error": "In our only tests with gaps over 1 eV in r²SCAN, on three oxides and TiCoSb, whose gaps reach 2.2 eV, it fell short of all 14 measured coefficients, typically by a third. Our tests had bands that were fitted to HSE06's levels at fewer k-points."}, "notes": ["Each mass is that of one parabolic band with as many electrons and the same conductivity or Seebeck coefficient.", "The values without an axis are for grains of all orientations side by side.", "While one sign of carrier conducts, the coefficient depends on how the relaxation time changes with energy, and not on its length. The second set of values has scattering in proportion to the density of states, which in doped crystals missed measurements by more, nearly always falling short, and sometimes had the wrong sign.", "The highest power factor is sought among the dopings of 10¹⁷ to 10²¹ per cm³ that give the coefficient the carriers' own sign, and leave the Fermi level within 0.5 eV of the gap.", "Doping only moves the Fermi level in the static crystal's bands, which is crude at 10²¹ per cm³. Phonon drag and polarons are left out, and whether the crystal can be so doped or so heated isn't calculated.", "The remaining notes are on the crystal's structure and ground state.", "The gap in r²SCAN is typically 20 to 30% too narrow, by our tests."], "values": {"net_doping_per_cm3": [1e+18, 1e+19, 1e+20, 1e+21], "seebeck_coefficient_microvolt_per_K": {"300 K": [-577, -379, -189, -48], "600 K": [-658, -460, -264, -91], "900 K": [-704, -506, -308, -126]}, "seebeck_coefficient_with_scattering_by_density_of_states_microvolt_per_K": {"300 K": [-529, -334, -158, -34], "600 K": [-621, -423, -230, -66], "900 K": [-666, -468, -272, -93]}, "seebeck_coefficient_by_axis_microvolt_per_K": {"a": {"300 K": [-578, -380, -190, -48], "600 K": [-658, -459, -263, -90], "900 K": [-703, -505, -307, -124]}, "c": {"300 K": [-574, -377, -188, -50], "600 K": [-658, -460, -264, -93], "900 K": [-706, -508, -311, -129]}}, "conductivity_over_relaxation_time_1e18_per_ohm_m_s": {"300 K": [0.024, 0.24, 2.5, 28], "600 K": [0.026, 0.26, 2.7, 28], "900 K": [0.027, 0.27, 2.7, 27]}, "conductivity_over_relaxation_time_by_axis_1e18_per_ohm_m_s": {"a": {"300 K": [0.024, 0.24, 2.6, 28], "600 K": [0.026, 0.26, 2.7, 28], "900 K": [0.027, 0.27, 2.7, 27]}, "c": {"300 K": [0.024, 0.24, 2.5, 28], "600 K": [0.026, 0.26, 2.6, 28], "900 K": [0.026, 0.26, 2.7, 27]}}, "fermi_level_above_the_conduction_band_bottom_eV": {"300 K": [-0.1, -0.04, 0.03, 0.22], "600 K": [-0.26, -0.14, -0.01, 0.21], "900 K": [-0.44, -0.26, -0.07, 0.19]}, "conductivity_mass_in_electron_masses": {"300 K": [1.2, 1.2, 1.1, 1.0], "600 K": [1.1, 1.1, 1.1, 1.0], "900 K": [1.0, 1.0, 1.0, 1.0]}, "seebeck_mass_in_electron_masses": {"300 K": [1.9, 1.9, 1.9, 1.6], "600 K": [1.8, 1.8, 1.8, 1.6], "900 K": [1.7, 1.7, 1.7, 1.6]}, "highest_power_factor_over_relaxation_time_1e10_W_per_m_K2_s": {"300 K": 9.8, "600 K": 25, "900 K": 44}, "doping_at_that_power_factor_per_cm3": {"300 K": 2e+20, "600 K": 5e+20, "900 K": 8e+20}, "seebeck_coefficient_at_that_power_factor_microvolt_per_K": {"300 K": -134, "600 K": -141, "900 K": -145}, "gap_of_these_bands_eV": 5.98}, "structure": {"cell": {"a": 5.521, "c": 13.334}, "sites": [["La", "6c", 0, 0, 0.2506], ["Mg", "3a", 0, 0, 0], ["Ge", "3b", 0, 0, 0.5], ["O", "18f", 0.0148, 0.4494, 0.2477]], "relaxed_in": "r²SCAN", "starting_structure": "a measured one from the Crystallography Open Database"}, "ground_state": {"method": "r²SCAN", "program": "dft", "energy_above_hull_meV_per_atom": 0, "magnetic_order": "none"}, "notes_on_the_results": {"notes": ["HSE06's levels were calculated at every k-point. A rough fit to them, from r²SCAN's bands, served only to choose the first of those k-points.", "The bands have a gap of 5.98 eV, against a gap of 4.87 eV in r²SCAN with spin–orbit coupling. HSE06 places f bands only roughly, so these results would be unreliable if the narrow f bands of La lay near a band edge, which this calculation doesn't tell.", "Within 0.3 eV of their bottom, the conduction bands have minima at Γ (one valley) and at Γ (one valley, 0.02 eV higher).", "The sums count the calculated bands' states within 1.2 eV of the band edges, with BoltzTraP2's limit on the Fermi function's argument (fd._FD_XMAX) set to 60. For the second set, our script finds the mean squared velocity at each energy in bins of 0.005 meV, on up to eight randomly shifted k-meshes.", "BoltzTraP2 interpolated the bands from 425 k-points that symmetry leaves distinct, and misses further points near the edges by about 1 meV. As a check, the sums were repeated with those further points in the interpolation, with other random shifts. That changes the given tables of Seebeck coefficients and conductivities by 1% or less, with a coefficient's size taken as at least 86 μV/K and at most 500.", "The remaining notes are on the crystal's structure and ground state.", "The crystal's relaxation began in space group R3 with 10 atoms in the primitive cell, and ended within 0.03 Å of the higher symmetry of space group R-3."]}, "run_times": {"this_property": ["r²SCAN+SOC single point with band energies, 8 runs (10 atoms, 80 k-points): from 8 s (bands at 10 k-points) to 25 s (bands at 102 k-points) on 16 vCPUs (AMD EPYC), summing to 2.4 min.", "Gaussian-process model of a hybrid's correction to the bands, 4 runs: 2 to 4 s each on 4 vCPUs, summing to 11 s.", "HSE06+SOC single point with band energies, 8 runs (10 atoms, 50 k-points, light settings): from 63 s (bands at 5 k-points) to 18 min (bands at 160 k-points) on 16 vCPUs, summing to 60 min.", "BoltzTraP2, band interpolation and Boltzmann transport, 2 runs (10 atoms, 12 bands): 41 s (425 irreducible k-points) and 41 s (465 irreducible k-points) on 4 vCPUs (AMD EPYC).", "BoltzTraP2, band interpolation and search for valleys (10 atoms, 12 bands, 425 irreducible k-points): 6 s on 4 vCPUs (AMD EPYC).", "Together these used 17 vCPU-hours."]}}